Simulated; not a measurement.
{"formula": "DySe2", "space_group": "P4/nmm", "property": "relaxed structure and formation energy", "method": {"name": "r²SCAN", "program": "our DFT code", "known_error": "On compounds of trivalent lanthanides with 4f in the core in our tests, it missed measured volumes by 1.5% and five formation enthalpies by 0.1 eV per atom on average. Its competing phases and elements may have used any of our builds. Put on one zero, their energies agreed within 0.13 meV per atom in nine of ten, but about one magnetic run in fifty ended in another state."}, "notes": ["A learned potential took the relaxation's first steps, and DFT finished it. No distortion of lower symmetry was looked for, except any that an order of spins or orbitals brings, so the crystal may be unstable against one.", "The hull is built from a list of measured and predicted phases of these elements, in the same method. Most of those were relaxed by a learned potential and then loosely by DFT, which in a few left the potential's cell as it was.", "The states at the Fermi level are averaged over about 0.1 eV.", "A label such as Se1 counts that element's sites, in the structure's order.", "A real form can lie above another if it is made at high pressure or temperature. DFT can also misrank two forms, as r²SCAN puts rutile above anatase, and hcp Co above bcc.", "Dy is calculated as trivalent, with its 4f electrons held in the core, so their moment and levels are left out. Its PAW file is pslibrary's, regenerated with an added f projector that was set by agreement with VASP.", "Holding 4f in the core leaves false steps in formation energy from one lanthanide to the next. The energy above the hull mostly cancels these steps. A frozen 4f shell overstates the lanthanides' contraction."], "structure": {"origin_choice": 2, "cell": {"a": 4.06, "c": 8.275}, "sites": [["Dy", "2c", 0.25, 0.25, 0.2731], ["Se", "2a", 0.75, 0.25, 0], ["Se", "2c", 0.25, 0.25, 0.6306]], "relaxed_in": "r²SCAN", "before_relaxation": {"source": "a calculated one from the Materials Project", "space_group": "P4/nmm", "origin_choice": 2, "cell": {"a": 4.058, "c": 8.297}, "sites": [["Dy", "2c", 0.25, 0.25, 0.2731], ["Se", "2a", 0.75, 0.25, 0], ["Se", "2c", 0.25, 0.25, 0.6303]]}}, "values": {"formation_energy_eV_per_atom": -1.8, "energy_above_hull_meV_per_atom": 34, "band_gap_eV": 0.0, "states_at_fermi_level_per_eV_per_atom": 0.13, "unenhanced_sommerfeld_coefficient_mJ_per_K2_per_mol_of_atoms": 0.31, "density_g_per_cm3": 7.8, "volume_Å3_per_atom": 22.74, "magnetic_order_without_4f_moments": "none", "dimensions_of_bonding": 3, "is_polar": false, "nearest_neighbours_Å": {"Se–Se": 2.87, "Dy–Se": 2.96}, "neighbours": {"Dy": "9 Se (1 at 2.96, 4 at 2.98 and 4 at 3.04 Å)", "Se1": "4 Se at 2.87 Å and 4 Dy at 3.04 Å", "Se2": "5 Dy (1 at 2.96 and 4 at 2.98 Å)"}, "lowest_mixture_of_other_formulas": [{"formula": "Dy8Se15", "space_group": "Amm2", "share_of_atoms": 0.958, "formation_energy_eV_per_atom": -1.914, "structure_is_by_analogy": true}, {"formula": "Se", "share_of_atoms": 0.042}], "energy_above_that_mixture_meV_per_atom": 34}, "notes_on_the_results": {"notes": ["Through its 9 Se, Dy shares faces with 4 Dy, edges with 8 Dy, and corners with 4 Dy.", "The formation energy is relative to hcp Dy (taken without spin, though weak 5d moments would lower that metal by about 20 meV per atom in r²SCAN with 4f frozen) and trigonal Se.", "Another structure of this formula, one built by analogy with a form of PmSe₂, in space group P2_1/c, lies 18 meV per atom below the crystal. That structure has a formation energy of −1.818 eV per atom and 23.0 Å³ per atom, and is listed with 12 atoms in its primitive cell. On its own mesh of k-points, that structure's gap is 0.3 eV in r²SCAN (a full calculation, which looks between those k-points, may find it up to 1 eV narrower, or closed).", "The relaxed crystal is itself among the listed phases, one from the Materials Project, and the Materials Project or the COD lists a sample in its space group.", "No lower state came from starting with parallel spins. The first, coarse run had moments, which died in the relaxation."]}, "run_times": {"relaxation_and_ground_state": ["Our DFT code, r²SCAN single point, 5 runs (6 atoms): from 6 s (216 k-points, light settings) to 13 s (648 k-points) on 4 vCPUs (AMD EPYC), summing to 45 s.", "Our DFT code, r²SCAN relaxation, 3 runs (6 atoms, 4 steps): from 8 s (648 k-points) to 10 s (294 k-points, spin-polarised) on 16 vCPUs (AMD EPYC), summing to 27 s.", "Our DFT code, r²SCAN single point with band energies (6 atoms, 384 k-points, bands at 160 k-points): 16 s on 4 vCPUs (AMD EPYC).", "Together these used 11 vCPU-minutes."]}}